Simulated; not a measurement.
{"formula": "NaCdVO4", "space_group": "Cmcm", "property": "band gap under pressure", "method": {"name": "r²SCAN, from cells of slightly less and more volume with the shape and atoms relaxed, at 0 K", "program": "dft", "known_error": "In our tests of r²SCAN on nine mostly stiff crystals without moments, the gap's dE/d ln V was on average 1.0 eV from the measured one and its dE/dP 7 meV per GPa, though a soft crystal's error per GPa can be many times that."}, "notes": ["The remaining notes are on the crystal's structure and ground state.", "In a chromate or an alkali metal's vanadate, the gap in r²SCAN can be too wide, as four were by 15 to 23% in our tests."], "caution": "Some of these results are doubtful; see the notes after them.", "structure": {"cell": {"a": 5.828, "b": 9.129, "c": 7.034}, "sites": [["Na", "4c", 0, 0.3174, 0.25], ["Cd", "4a", 0, 0, 0], ["V", "4c", 0, 0.6498, 0.25], ["O", "8f", 0, 0.2423, 0.5562], ["O", "8g", 0.242, 0.5373, 0.25]], "relaxed_in": "r²SCAN", "starting_structure": "a calculated one from the Materials Project"}, "values": {"gap_slope_with_pressure_meV_per_GPa": 10.8, "gap_slope_with_log_volume_eV": -0.98, "least_direct_gap_slope_with_log_volume_eV": -0.98, "hydrostatic_bulk_modulus_GPa": 90.8}, "ground_state": {"method": "r²SCAN", "program": "dft", "energy_above_hull_meV_per_atom": 0, "band_gap_eV": 3.56, "magnetic_order": "none"}, "notes_on_the_results": {"notes": ["With 2% less and more volume (steps of 0.02 in ln V), and the shape and atoms relaxed, the pressure changes by +1.90 and −1.73 GPa, which is a bulk modulus of 90.8 GPa. Each 1% of volume changes a by 0.39%, b by 0.35% and c by 0.26%.", "The r²SCAN gap changes by +17 meV when squeezed and by −22 meV when stretched, so dE/d ln V is −0.98 eV and dE/dP is 10.8 meV per GPa.", "The gap stays direct, so the least direct gap has nearly the same slope.", "A slope of under 1 eV in the volume is within the method's error, so even its sign is unsure.", "The remaining notes are on the crystal's structure and ground state.", "Learned potentials relaxed some other structures of this formula and put them higher, and DFT didn't calculate them, so one may still be lower."]}, "run_times": {"this_property": ["r²SCAN relaxation in a fixed cell, 8 runs (14 atoms, 192 k-points): from 7 s (1 step) to 18 s (5 steps) on 16 vCPUs (AMD EPYC), summing to 99 s.", "r²SCAN single point with band energies, 3 runs (14 atoms, 48 k-points): from 11 s (bands at 32 k-points) to 12 s (bands at 45 k-points) on 4 vCPUs (AMD EPYC), summing to 34 s.", "Together these used 29 vCPU-minutes."]}}